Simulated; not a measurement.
{"formula": "TiO2", "space_group": "P4_2/mnm", "property": "point defect", "of": {"defect": "Fe on Ti's site"}, "method": {"name": "DD-RSH-CAM supercell at one k-point, with the atoms relaxed from where r²SCAN left them after a search in PBEsol, and corrected for its size", "program": "VASP 6.6.1, with our DFT code for the band gap and the permittivities, and pydefect 0.10.1 for the correction", "known_error": "Only four levels of V to Ni in semiconductors were checked, which were 0.5 eV from measured ones on average and up to 1.2; those tests had no relaxation in the hybrid. This method failed a later check on 3d metals on a host atom's site, though it would have passed without the cases in Ge. It missed 4 of 13 measured levels, and we allowed at most a fifth. With each missed one put at a band edge, it was off by 27% of the gap on average, and a guess of mid-gap by 28%. That leaves out 32 more, which it hadn't settled or hadn't been run for. Of the 8 in hosts other than Ge it missed 1, and was off by 19%, against that guess's 23%."}, "notes": ["Charges from +4 to −4 were calculated, in a supercell of 78 atoms whose images lie 9.7 Å apart. There, at one mean-value k-point, away from Γ, VASP relaxed 56 defect structures with PBEsol, and then, with r²SCAN, the best at each charge that the defect held. A relaxation stops, often at its first step in the second functional, once it is predicted to gain under 4 meV more in the first or 8 meV in the second, and that gain is counted. One that runs out of steps may have up to 50 meV left. The size correction (after Kumagai and Oba) uses a static permittivity of over 200.", "The remaining notes are on the crystal's structure and ground state.", "A real form can lie above another if it is made at high pressure or temperature. DFT can also misrank two forms, as r²SCAN puts rutile above anatase, and hcp Co above bcc.", "The gap in r²SCAN is typically 20 to 30% too narrow, by our tests."], "caution": "Some of these results are doubtful; see the notes after them.", "structure": {"cell": {"a": 4.597, "c": 2.954}, "sites": [["Ti", "2a", 0, 0, 0], ["O", "4f", 0.3046, 0.3046, 0]], "relaxed_in": "r²SCAN", "starting_structure": "a measured one from the Crystallography Open Database"}, "values": {"stable_charges": null, "transition_levels": null}, "ground_state": {"method": "r²SCAN", "program": "our DFT code", "energy_above_hull_meV_per_atom": 14, "magnetic_order": "none"}, "notes_on_the_results": {"notes": ["VASP then relaxed the perfect cell and ten of the defect's structures in DD-RSH-CAM, on the same lattice. The perfect cell's atoms moved by up to 0.01 Å, which gained 0.06 eV, and the defect's structures were given the same moves beforehand. The valence-band top is the perfect cell's highest level, moved by r²SCAN's step from its k-point to the true top. The gap of 4.07 eV is DD-RSH-CAM's by our DFT code on r²SCAN's structure, plus the 0.02 eV by which relaxing widened it at the cell's k-point. DD-RSH-CAM's share of exact exchange falls from 100% at short range to 14% at long range, which is the inverse of the crystal's electronic permittivity, and is half way between at 0.3 Å. Where a band edge is made of d levels whose shell isn't full, DD-RSH-CAM's gap can be far too wide: by 1 to 3 eV in the monoxides from MnO to NiO (Liu et al., 2020, J. Phys.: Condens. Matter 32, 015502). In our tests it is 0.7 eV too wide in TiO₂, whose shell is empty, and in LiCoO₂, whose cobalt has no moment, it is 6.5 eV where HSE06 gives 4.2.", "With r²SCAN, VASP also ran the states that are stable or nearly so in a larger supercell, of 192 atoms whose images lie 13.0 Å apart, but at a charge of +4, a filled level lies too near an empty one there to be sure that it holds its electrons. So they all keep the first cell's energies, of which that state's is less sure than usual.", "Its levels in DD-RSH-CAM aren't settled, since not every run finished soundly.", "Counting from the valence-band top, the study from r²SCAN's energies, in HSE06's gap of 3.4 eV, has (+4/+1) at 0.02 eV; (+1/0) at 0.98 eV; (0/−1) at 1.12 eV; (−1/−2) at 2.55 eV. That puts (+4/+1) 3.36 eV, (+1/0) 2.41 eV, (0/−1) 2.26 eV and (−1/−2) 0.83 eV below HSE06's conduction-band bottom.", "These further numbers aren't settled. By DD-RSH-CAM's own states, at +4, +3, +2, 0, −1 and −2, (+3/−1) lies 0.39 eV above the valence-band top, and (−1/−2) lies 0.71 eV below the conduction-band bottom.", "This defect has settled charges or levels only in r²SCAN, so no other functional confirms them.", "Across a series of dopants on Ti's site in this crystal, r²SCAN, HSE06 and DD-RSH-CAM mostly agree on the trend of the levels that all three give as values. Among 10 dopants, 41 pairs of those levels have the same charges and lie at least 5% of the gap apart in some functional, and all three put 37 of these pairs in the same order. That leaves out any level that one of them doesn't settle, on which they may agree less. On whether a dopant can turn positive, negative, both or neither anywhere in the gap, they agree for 12 of the 13 whose stable charges all three give.", "The remaining notes are on the crystal's structure and ground state.", "The crystal lies 14 meV per atom above another structure of this formula, a measured one (COD 7206075) in space group I4_1/amd."]}, "run_times": {"this_property": ["Our DFT code, r²SCAN DFPT permittivity and Born charges with their ground state (6 atoms, 216 k-points, further k-points of its own for the field's response): 11 s on 4 vCPUs (AMD EPYC).", "Our DFT code, RPA@r²SCAN dielectric matrix at one q-point with its ground state (6 atoms, 8 k-points, 560 empty bands, 150 eV screening cutoff): 6 s on 4 vCPUs (AMD EPYC).", "Our DFT code, DD-RSH-CAM single point (6 atoms, 200 k-points): 11 s on 16 vCPUs (AMD EPYC).", "Our DFT code, DD-RSH-CAM's screened stand-in single point with band energies (6 atoms, 200 k-points, bands at 3 k-points): 23 s on 16 vCPUs (AMD EPYC).", "Our DFT code, r²SCAN single point (6 atoms, 144 k-points): 5 s on 4 vCPUs (AMD EPYC).", "Our DFT code, HSE06 single point with band energies (6 atoms, 200 k-points, bands at 3 k-points): 17 s on 16 vCPUs (AMD EPYC).", "Our DFT code, r²SCAN single point with band energies (6 atoms, 490 k-points, bands at 4 k-points): 9 s on 4 vCPUs (Intel Xeon).", "Our DFT code, r²SCAN DFPT Γ-point phonons, permittivity and Born charges with their ground state (6 atoms, 216 k-points, further k-points of its own for the field's response): 23 s on 4 vCPUs (AMD EPYC).", "Our DFT code, r²SCAN DFPT Γ-point phonons with their ground state (6 atoms, 882 k-points): 14 s on 16 vCPUs (AMD EPYC).", "pydefect, finite-size charge corrections, 72 runs: 1 to 5 s each on 4 vCPUs, summing to 2.8 min.", "Its runs, timed or not, include those on the perfect crystal, and the semilocal search for the defect's structures."]}}